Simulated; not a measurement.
{"formula": "InPS4", "space_group": "I-4", "property": "the gap in a hybrid made for molecules, with unscreened exchange at long range", "method": {"name": "a long-range corrected hybrid, starting from the crystal as relaxed in r²SCAN", "program": "dft", "settings": {"hybrid": "CAM-B3LYP"}, "run_in": "CAM-B3LYP", "as_run": ["The DFT code calculated the crystal as relaxed in r²SCAN, with no atom moved, in CAM-B3LYP, which has 19% exact exchange at short range and 65% at long range, with parameters fitted to molecules."], "in_general": "CAM-B3LYP (Yanai et al., 2004) and LC-ωPBE (Vydrov and Scuseria, 2006) lack a crystal's screening. Spin–orbit coupling and zero-point motion are left out. Allowing for those, in our tests CAM-B3LYP's gaps were 1 to 3 eV too wide in semiconductors and main-group oxides, and LC-ωPBE's 4 to 5, reaching 5 and 7 with partly filled d shells. CAM-B3LYP was within about 1 eV in alkali halides and alkaline-earth fluorides. The DFT code gives the levels and the moments. Our own scripts find the band edges, taking levels between the k-mesh's points from a like hybrid of shorter range."}, "notes": ["The DFT code calculated the crystal as relaxed in r²SCAN, with no atom moved, in CAM-B3LYP, which has 19% exact exchange at short range and 65% at long range, with parameters fitted to molecules."], "values": {"band_gap_by_CAM-B3LYP_in_eV": 6.28}, "structure": {"cell": {"a": 5.757, "c": 9.043}, "sites": [["In", "2a", 0, 0, 0], ["P", "2c", 0, 0.5, 0.25], ["S", "8g", 0.1953, 0.2688, 0.3693]], "relaxed_in": "r²SCAN", "starting_structure": "a measured one from the Crystallography Open Database"}, "notes_on_the_results": {"notes": ["Band gap (CAM-B3LYP): 6.28 eV, indirect, from the zone-boundary point k = (0.5, 0.5, 0) to Γ. The least direct gap is 6.44 eV, at the zone-boundary point k = (0.5, 0.5, 0). r²SCAN's own gap is 2.87 eV, and its least direct gap is 2.93 eV. Here k is in the reciprocal axes of the conventional cell."]}, "run_times": {"this_calculation": ["CAM-B3LYP single point (6 atoms, 4×4×4 k-mesh): 14 s on 16 vCPUs (Intel Xeon).", "The DFT code, double-range-separated hybrid single point with band energies (6 atoms, 4×4×4 k-mesh, bands at 1 k-point): 15 s on 16 vCPUs (AMD EPYC).", "Together these used 7.7 vCPU-minutes."]}}